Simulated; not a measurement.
{"formula": "ScZrNS", "space_group": "R3m", "property": "relaxed structure and formation energy", "method": {"name": "r²SCAN", "program": "dft", "known_error": "On compounds other than oxides and halides in our tests, it missed measured formation enthalpies by 0.06 eV per atom and volumes by 1.6% on average. Its competing phases and elements may have used any of our builds. Put on one zero, their energies agreed within 0.13 meV per atom in nine of ten, but about one magnetic run in fifty ended in another state."}, "notes": ["A learned potential took the relaxation's first steps, and DFT finished it. No distortion of lower symmetry was looked for, except any that an order of spins or orbitals brings, so the crystal may be unstable against one.", "The hull is built from a list of measured and predicted phases of these elements, in the same method. Most of those were relaxed by a learned potential and then loosely by DFT, which in a few left the potential's cell as it was.", "In our tests the cohesive energies of 22 transition metals missed by 0.4 eV per atom on average, and a compound carries its elements' errors in proportion.", "The states at the Fermi level are averaged over about 0.1 eV.", "Our list of phases has no other structure of this formula, so none was compared."], "caution": "Some of these results are doubtful; see the notes after them.", "values": {"formation_energy_eV_per_atom": -1.945, "energy_above_hull_meV_per_atom": 103, "cohesive_energy_eV_per_atom": 6.31, "band_gap_eV": 0.0, "states_at_fermi_level_per_eV_per_atom": 0.15, "unenhanced_sommerfeld_coefficient_mJ_per_K2_per_mol_of_atoms": 0.36, "density_g_per_cm3": 5.14, "volume_Å3_per_atom": 14.72, "magnetic_order": "none", "dimensions_of_bonding": 3, "is_polar": true, "nearest_neighbours_Å": {"Zr–N": 2.26, "Sc–N": 2.3, "Zr–S": 2.65}, "neighbours": {"Sc": "3 N at 2.30 Å, 3 S at 2.67 Å, 4 Zr (3 at 3.08 and 1 at 3.64 Å) and 6 Sc at 3.36 Å [ScN₃S₃ trigonal prism]", "Zr": "3 N at 2.26 Å, 3 S at 2.65 Å, 4 Sc (3 at 3.08 and 1 at 3.64 Å) and 6 Zr at 3.36 Å [ZrN₃S₃ octahedron, angles 79 to 96°]", "N": "3 Zr at 2.26 Å and 3 Sc at 2.30 Å", "S": "3 Zr at 2.65 Å and 3 Sc at 2.67 Å"}, "lowest_mixture_of_other_formulas": [{"formula": "ScZrN2", "space_group": "P4/mmm", "share_of_atoms": 0.5, "formation_energy_eV_per_atom": -2.106, "structure_is_from": "OQMD"}, {"formula": "ScS", "space_group": "P6_3/mmc", "share_of_atoms": 0.25, "formation_energy_eV_per_atom": -2.123, "structure_is_by_analogy": true}, {"formula": "ZrS", "space_group": "P-6m2", "share_of_atoms": 0.25, "formation_energy_eV_per_atom": -1.859, "structure_is_by_analogy": true}], "energy_above_that_mixture_meV_per_atom": 103}, "structure": {"cell": {"a": 3.357, "c": 18.096}, "sites": [["Sc", "3a", 0, 0, 0], ["Zr", "3a", 0, 0, 0.2013], ["N", "3a", 0, 0, 0.5986], ["S", "3a", 0, 0, 0.7681]], "relaxed_in": "r²SCAN", "before_relaxation": {"source": "a calculated one from the Alexandria database", "space_group": "R3m", "cell": {"a": 3.362, "c": 18.223}, "sites": [["Sc", "3a", 0, 0, 0], ["Zr", "3a", 0, 0, 0.2007], ["N", "3a", 0, 0, 0.5997], ["S", "3a", 0, 0, 0.7677]]}}, "notes_on_the_results": {"notes": ["Through its 3 N and 3 S, Sc shares a face with 1 Zr, edges with 6 Sc and 3 Zr, and corners with 9 Zr. Through its 3 N and 3 S, Zr shares a face with 1 Sc, edges with 3 Sc and 6 Zr, and corners with 9 Sc.", "The formation energy is relative to hcp Sc (ferromagnetic in r²SCAN, unlike the real metal; the moments lower that metal by about 40 meV per Sc atom), ω-Zr (lower in r²SCAN than its usual form), N₂ molecules and orthorhombic S₈.", "No lower state came from starting with parallel spins.", "It has no gap, as the valence and conduction bands overlap, by at least 0.46 eV.", "Its bands, in r²SCAN, touch or overlap only slightly, and that functional can close a real gap."]}, "run_times": {"relaxation_and_ground_state": ["The learned potential PET-MAD, first guess at the structure, which DFT may not use (4 atoms): 17 s on 4 vCPUs (AMD EPYC).", "r²SCAN single point, 4 runs (4 atoms): from 5 s (578 k-points, spin-polarised, light settings) to 9 s (196 k-points, spin-polarised) on 4 vCPUs, summing to 26 s.", "r²SCAN relaxation (4 atoms, 722 k-points, 6 steps): 14 s on 4 vCPUs (Intel Xeon).", "r²SCAN relaxation (4 atoms, 4,000 k-points, 5 steps): 9 s on 16 vCPUs (AMD EPYC).", "r²SCAN single point with band energies, 3 runs (4 atoms, 864 k-points): from 6 s (bands at 30 k-points) to 15 s (bands at 396 k-points) on 4 vCPUs, summing to 29 s.", "r²SCAN single point with band energies (4 atoms, 864 k-points, bands at 1,259 k-points): 11 s on 16 vCPUs (Intel Xeon).", "Together these used 11 vCPU-minutes."]}}